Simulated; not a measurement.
{"formula": "Zr2Rh3In", "space_group": "P-3m1", "property": "relaxed structure and formation energy", "method": {"name": "r²SCAN", "program": "dft", "known_error": "On alloys and other crystals with few anions or none in our tests, it missed measured formation enthalpies by 0.05 eV per atom and volumes by 1.5% on average. Its competing phases and elements may have used any of our builds. Put on one zero, their energies agreed within 0.13 meV per atom in nine of ten, but about one magnetic run in fifty ended in another state."}, "notes": ["A learned potential took the relaxation's first steps, and DFT finished it. No distortion of lower symmetry was looked for, except any that an order of spins or orbitals brings, so the crystal may be unstable against one.", "The hull is built from a list of measured and predicted phases of these elements, in the same method. Most of those were relaxed by a learned potential and then loosely by DFT, which in a few left the potential's cell as it was.", "In our tests the cohesive energies of 22 transition metals missed by 0.4 eV per atom on average, and a compound carries its elements' errors in proportion.", "The states at the Fermi level are averaged over about 0.1 eV.", "A label such as Zr1 counts that element's sites, in the structure's order.", "The formation energy is relative to ω-Zr (lower in r²SCAN than its usual form), fcc Rh and tetragonal In.", "Our list of phases has no other structure of this formula, so none was compared."], "structure": {"cell": {"a": 4.603, "c": 11.302}, "sites": [["Zr", "1a", 0, 0, 0], ["Zr", "1b", 0, 0, 0.5], ["Zr", "2d", "1/3", "2/3", 0.1771], ["Rh", "2c", 0, 0, 0.2421], ["Rh", "2d", "1/3", "2/3", 0.4213], ["Rh", "2d", "1/3", "2/3", 0.9258], ["In", "2d", "1/3", "2/3", 0.6669]], "relaxed_in": "r²SCAN", "before_relaxation": {"source": "a calculated one from the Alexandria database", "space_group": "P-3m1", "cell": {"a": 4.638, "c": 11.382}, "sites": [["Zr", "1a", 0, 0, 0], ["Zr", "1b", 0, 0, 0.5], ["Zr", "2d", "1/3", "2/3", 0.1766], ["Rh", "2c", 0, 0, 0.2425], ["Rh", "2d", "1/3", "2/3", 0.4208], ["Rh", "2d", "1/3", "2/3", 0.926], ["In", "2d", "1/3", "2/3", 0.6671]]}}, "values": {"formation_energy_eV_per_atom": -0.813, "energy_above_hull_meV_per_atom": 44, "cohesive_energy_eV_per_atom": 5.83, "band_gap_eV": 0.0, "states_at_fermi_level_per_eV_per_atom": 0.86, "unenhanced_sommerfeld_coefficient_mJ_per_K2_per_mol_of_atoms": 2.02, "density_g_per_cm3": 9.7, "volume_Å3_per_atom": 17.29, "magnetic_order": "none", "dimensions_of_bonding": 3, "is_polar": false, "nearest_neighbours_Å": {"Zr–Rh": 2.74, "Rh–In": 2.78}, "neighbours": {"Zr1": "8 Rh (2 at 2.74 and 6 at 2.79 Å) and 6 Zr at 3.33 Å", "Zr2": "8 Rh (6 at 2.80 and 2 at 2.92 Å) and 6 In at 3.26 Å", "Zr3": "8 Rh (4 at 2.76, 1 at 2.84 and 3 at 2.90 Å), 3 In at 3.19 Å and 3 Zr at 3.33 Å", "Rh1": "5 Zr (1 at 2.74, 3 at 2.76 and 1 at 2.92 Å), 3 In at 2.85 Å and 6 Rh (3 at 3.27 and 3 at 3.34 Å)", "Rh2": "4 Zr (1 at 2.76 and 3 at 2.80 Å), 4 In (1 at 2.78 and 3 at 2.84 Å) and 3 Rh at 3.20 Å", "Rh3": "7 Zr (3 at 2.79, 1 at 2.84 and 3 at 2.90 Å), 1 In at 2.93 Å and 6 Rh (3 at 3.14 and 3 at 3.27 Å)", "In": "8 Rh at 2.78 to 2.93 Å and 6 Zr (3 at 3.19 and 3 at 3.26 Å)"}, "lowest_mixture_of_other_formulas": [{"formula": "Rh2ZrIn", "space_group": "I4/mmm", "share_of_atoms": 0.667, "formation_energy_eV_per_atom": -0.85, "structure_is_from": "OQMD"}, {"formula": "ZrRh", "space_group": "Pnma", "share_of_atoms": 0.333, "formation_energy_eV_per_atom": -0.871, "structure_is_from": "the Materials Project"}], "energy_above_that_mixture_meV_per_atom": 44}, "notes_on_the_results": {"notes": ["No lower state came from starting with parallel or opposed spins."]}, "run_times": {"relaxation_and_ground_state": ["The learned potential PET-MAD, first guess at the structure, which DFT may not use (12 atoms): 10 s on 4 vCPUs (AMD EPYC).", "r²SCAN single point, 20 runs (12 atoms): from 13 s (243 k-points, light settings) to 53 s (243 k-points, spin-polarised, light settings) on 4 vCPUs (Intel Xeon), summing to 14 min.", "r²SCAN single point (12 atoms, 605 k-points): 9 s on 16 vCPUs (AMD EPYC).", "r²SCAN relaxation (12 atoms, 243 k-points, 4 steps): 6 s on 16 vCPUs (AMD EPYC).", "r²SCAN single point with band energies (12 atoms, 243 k-points, bands at 139 k-points): 11 s on 16 vCPUs (AMD EPYC).", "Together these used 62 vCPU-minutes."]}}